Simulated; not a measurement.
{"formula": "Hf5VSb2", "space_group": "I4/mcm", "property": "plasma frequency and Fermi velocity", "method": {"name": "r²SCAN", "program": "The DFT code and BoltzTraP2 26.3.1", "known_error": "In our tests on 28 metals, its plasma frequencies missed the measured ones by 13% in the median and were mostly too high, most of all in the magnets Fe and FeSn, at 1.7 and 2.6 times the measured."}, "notes": ["BoltzTraP2 interpolated the bands from 78 irreducible k-points. The sums over the Fermi surface are at 300 K, without spin–orbit coupling. The plasma frequency is Drude's, unscreened. All electrons are taken to have one mean free path λ, which isn't calculated. Correlations that make electrons heavier are left out."], "values": {"plasma_frequency_eV": 3.08, "rms_fermi_velocity_1e5_m_per_s": 3.14, "resistivity_times_mean_free_path_1e-16_ohm_m2": 18.0, "lowest_plasma_frequency_eV": 2.24, "highest_plasma_frequency_eV": 4.29, "resistivity_times_mean_free_path_along_best_axis_1e-16_ohm_m2": 10.1, "resistivity_times_mean_free_path_along_worst_axis_1e-16_ohm_m2": 29.6}, "structure": {"cell": {"a": 11, "c": 5.558}, "sites": [["Hf", "4b", 0, 0.5, 0.25], ["Hf", "16k", 0.0737, 0.2052, 0], ["V", "4a", 0, 0, 0.25], ["Sb", "8h", 0.1625, 0.6625, 0]], "relaxed_in": "r²SCAN", "starting_structure": "a calculated one, made by putting other elements into a structure from the Materials Project or the Crystallography Open Database and relaxing it with the learned potential PET-OMat"}, "ground_state": {"method": "r²SCAN", "program": "dft", "energy_above_hull_meV_per_atom": 0, "magnetic_order": "none"}, "notes_on_the_results": {"notes": ["The plasma frequency is 2.24 eV in the ab plane and 4.29 along c, with a root mean square of 3.08. On their own k-mesh, these sums have 0.77 states per eV and atom at the Fermi level.", "The resistivity times λ is 29.6 × 10⁻¹⁶ Ω m² in the ab plane and 10.1 along c, with a harmonic mean of 18.0."]}, "run_times": {"this_property": ["r²SCAN single point with band energies, 3 runs (16 atoms, 160 k-points): from 16 s (bands at 42 k-points) to 81 s (bands at 320 k-points) on 16 vCPUs (Intel Xeon), summing to 2.1 min.", "BoltzTraP2, band interpolation and Boltzmann transport, 2 runs (16 atoms): 3 s (8 bands, 42 irreducible k-points) and 4 s (9 bands, 78 irreducible k-points) on 4 vCPUs (AMD EPYC).", "Together these used 35 vCPU-minutes."]}}